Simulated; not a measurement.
{"material": "amorphous Zr₀.₆Pr₀.₄O₁.₈ on monolayer WSe₂", "family": "amorphous insulators on monolayer channels", "design": {"channel": "WSe2", "host": "Zr", "guest": "Pr", "share": 0.4, "nitrogen": 0}, "what": "one periodic stack of amorphous Zr₀.₆Pr₀.₄O₁.₈ and monolayer WSe₂, with two interfaces", "formula": "Pr16W12Zr24H8O76Se24", "method": "A stack is periodic, with one perfect trigonal prismatic sheet of 12 formula units between the two faces of a film of the insulator. The film was melted and quenched alone by the learned potential PET-MAD, with every mass set to 25 u, and four hydrogens on each face, which extra anions balance (two H₂O in an oxide). Restraints kept it within 21 Å, the anions apart, and each hydrogen on an anion near its face. That potential, with D3's dispersion, laid the sheet on the film and set the stack's height. Then r²SCAN+rVV10 relaxed its atoms for up to about eight steps at Γ, and r²SCAN at one other k-point lined up the sheet and the film's middle by the potentials at their atoms. The insulator's edges are medians over 6 cells of the glass alone, which PET-MAD quenched and r²SCAN relaxed. They are from PBE0 with 1/ε∞ of exact exchange, in one snapshot of PET-MAD's zero-point and 300 K vibrations. The sheet is cut from the 2H crystal, as r²SCAN+rVV10 relaxes that. Its edges are the free sheet's in HSE06, each moved as spin–orbit coupling moves r²SCAN's. The code is our DFT code, but for the crystal, the spin–orbit shifts and the glass's ε∞, which are VASP's.", "check_against_measurements": {"summary": "This method failed its check, against 20 barriers for holes by photoemission on MoS₂ and WS₂ of one or more layers. A change of insulator was 1.31 eV off (root mean square), where 0.5 was allowed and predicting no change gives 1.28. The values were 1.0 eV off, and the worst, one each of TiO₂ and ZnO, 2.5 eV. Three changes of channel on silica were 0.95 eV off, against 0.57. Six conduction edges by internal photoemission were from 0.4 eV too low to 1.4 eV too high. These figures are from before hydrogen was tethered to the anions in the melt. The channel's gap, which the barrier for electrons subtracts, is unchecked, as are the density, the permittivity and the bonds.", "properties": {}}, "known_limit": "Where our DFT code holds a lanthanide's 4f shell in the core, it uses pslibrary's PAW files with an added f projector. That projector was set by agreement with VASP, so a repeat in VASP isn't wholly independent.", "caveats": ["The barriers rest on the dipoles of the film's faces, which the potential and the assumed amount of hydrogen set, and the standard errors leave that out. The potential feels no long-range field, and nothing keeps a film unpolarised. So a stack's barriers are for the film's middle, between faces whose own can differ by 2 eV. An insulator that is grown on a sheet may meet it quite differently, and its screening of the sheet's gap isn't included.", "A stack has a gap if r²SCAN gives it over 0.3 eV at its one k-point. The others are averaged in, and the mean is unsound if they are the majority.", "The learned potential treated Pr as La. DFT has Pr with its 4f shell in the core, so the edges leave out any 4f levels.", "By our own rule, a cell is partly crystallised if its cations' strongest Bragg peak is over half a perfect crystal's. Glassy ones have 0.15 to 0.4 of it, and some lie between.", "The hybrid's gaps of these glasses can miss those of real films by about 2 eV either way. Silica's is 9.9 eV against a measured 8.9 (Afanas'ev and Stesmans, 2000).", "The quick quench leaves defects in some films, such as molecules of water, or silicon with under four anions."], "this_stack": {"electron_barrier_ev": 1.881, "hole_barrier_ev": 1.974, "r2scan_gap_at_one_k_point_ev": 2.259}, "mean_of_all_stacks": {"electron_barrier_ev": 2.228, "hole_barrier_ev": 1.626, "percent_with_a_gap": 100.0}, "partly_crystallised": false, "strongest_bragg_peak_of_the_cations": 0.3, "closest_pair_across_without_hydrogen": {"atoms": "Se–O", "angstrom": 3.06}, "hydrogens_on_no_anion": 0, "oxygens_with_two_or_more_hydrogens": 0, "quench_ps": 15.0, "structure_from_learned_potential": {"lattice_angstrom": [[11.424, 0.0, 0.0], [-5.712, 9.894, 0.0], [0.0, 0.0, 24.923]], "sites_fractional": [["W", 0.1618, 0.6623, 0.0684], ["Se", 0.8271, 0.328, 0.0017], ["Se", 0.8283, 0.3297, 0.1351], ["W", 0.3294, 0.9957, 0.0686], ["Se", 0.9951, 0.6613, 0.0018], ["Se", 0.9948, 0.6628, 0.135], ["W", 0.1609, 0.1629, 0.0671], ["Se", 0.8295, 0.8306, 0.0011], ["Se", 0.828, 0.8287, 0.1347], ["W", 0.3285, 0.4981, 0.0669], ["Se", 0.9945, 0.1632, 0.0017], ["Se", 0.9962, 0.1633, 0.1348], ["W", 0.4932, 0.8278, 0.0687], ["Se", 0.1601, 0.4958, 0.0009], ["Se", 0.1625, 0.4961, 0.1347], ["W", 0.4963, 0.33, 0.0673], ["Se", 0.1628, 0.9946, 0.002], ["Se", 0.1609, 0.9969, 0.1338], ["W", 0.6616, 0.663, 0.0676], ["Se", 0.3282, 0.3293, 0.0004], ["Se", 0.3287, 0.3313, 0.132], ["W", 0.8291, 0.9963, 0.0686], ["Se", 0.4958, 0.6643, 0.0005], ["Se", 0.4946, 0.6616, 0.1346], ["W", 0.6606, 0.1634, 0.0691], ["Se", 0.3281, 0.8291, 0.0015], ["Se", 0.3274, 0.8288, 0.1357], ["W", 0.8279, 0.4957, 0.0684], ["Se", 0.4949, 0.1615, 0.0012], ["Se", 0.4939, 0.1641, 0.1355], ["W", 0.9941, 0.8281, 0.068], ["Se", 0.663, 0.4969, 0.0009], ["Se", 0.661, 0.4965, 0.1345], ["W", 0.9949, 0.3297, 0.0683], ["Se", 0.6601, 0.9957, 0.0033], ["Se", 0.6614, 0.9956, 0.1352], ["Pr", 0.3721, 0.7006, 0.7443], ["Pr", 0.1508, 0.4794, 0.5502], ["O", 0.3385, 0.7407, 0.3512], ["O", 0.6608, 0.1929, 0.6892], ["O", 0.0764, 0.0545, 0.429], ["O", 0.4553, 0.5194, 0.3578], ["O", 0.2106, 0.4722, 0.7449], ["O", 0.963, 0.399, 0.8738], ["O", 0.197, 0.9491, 0.2616], ["Zr", 0.8303, 0.2522, 0.5995], ["O", 0.9882, 0.4018, 0.6482], ["O", 0.1755, 0.8165, 0.8015], ["O", 0.9012, 0.417, 0.5396], ["Zr", 0.5975, 0.9387, 0.5593], ["O", 0.9999, 0.9701, 0.5727], ["Zr", 0.9405, 0.4559, 0.4479], ["O", 0.6502, 0.6157, 0.6514], ["O", 0.9255, 0.6856, 0.7293], ["O", 0.7344, 0.0301, 0.6185], ["Zr", 0.2397, 0.815, 0.3117], ["Zr", 0.1098, 0.8607, 0.7355], ["O", 0.0731, 0.636, 0.2892], ["Zr", 0.2684, 0.0902, 0.437], ["O", 0.7258, 0.7388, 0.3974], ["O", 0.3978, 0.8514, 0.5387], ["O", 0.1031, 0.6816, 0.5759], ["O", 0.2982, 0.6328, 0.6274], ["O", 0.7669, 0.9013, 0.7387], ["O", 0.8096, 0.0611, 0.8885], ["O", 0.7103, 0.3602, 0.4673], ["Zr", 0.9647, 0.0467, 0.7446], ["O", 0.1924, 0.8689, 0.3783], ["O", 0.9826, 0.7416, 0.884], ["O", 0.6784, 0.2438, 0.8551], ["Pr", 0.9631, 0.0947, 0.4952], ["O", 0.6088, 0.5482, 0.4817], ["O", 0.1321, 0.219, 0.7052], ["O", 0.0501, 0.0432, 0.9001], ["Zr", 0.9376, 0.4656, 0.324], ["O", 0.4435, 0.0735, 0.4574], ["O", 0.9148, 0.6256, 0.4833], ["O", 0.302, 0.2694, 0.2555], ["Zr", 0.683, 0.1559, 0.4495], ["O", 0.4843, 0.1754, 0.7727], ["O", 0.2845, 0.1795, 0.5177], ["Zr", 0.47, 0.6196, 0.6237], ["Pr", 0.2491, 0.3672, 0.3803], ["O", 0.7481, 0.4885, 0.8094], ["O", 0.4646, 0.9812, 0.6282], ["Zr", 0.3535, 0.1472, 0.2924], ["O", 0.7434, 0.2755, 0.3775], ["O", 0.0475, 0.9611, 0.7917], ["O", 0.3969, 0.4272, 0.6584], ["O", 0.4742, 0.941, 0.7386], ["Pr", 0.6154, 0.4439, 0.3893], ["Zr", 0.6899, 0.3086, 0.768], ["O", 0.1849, 0.7614, 0.6866], ["Zr", 0.6265, 0.1304, 0.3228], ["O", 0.4994, 0.742, 0.4421], ["Zr", 0.0365, 0.8165, 0.5427], ["Pr", 0.8061, 0.8424, 0.6278], ["Pr", 0.9486, 0.5832, 0.6517], ["O", 0.8789, 0.5511, 0.3797], ["O", 0.9847, 0.2393, 0.5698], ["O", 0.7079, 0.9731, 0.4907], ["O", 0.307, 0.0097, 0.8845], ["Zr", 0.6636, 0.7474, 0.4758], ["O", 0.6716, 0.9879, 0.2876], ["Zr", 0.4476, 0.084, 0.6971], ["O", 0.2135, 0.94, 0.5911], ["O", 0.8085, 0.297, 0.2739], ["Zr", 0.758, 0.487, 0.5328], ["Zr", 0.0249, 0.336, 0.7205], ["Pr", 0.4683, 0.0099, 0.8368], ["O", 0.2239, 0.3724, 0.4722], ["Pr", 0.1759, 0.1179, 0.63], ["Pr", 0.4372, 0.1145, 0.5522], ["O", 0.5505, 0.7942, 0.6721], ["O", 0.6013, 0.015, 0.3886], ["O", 0.2674, 0.15, 0.3576], ["O", 0.9999, 0.943, 0.6836], ["O", 0.4277, 0.206, 0.6391], ["O", 0.8694, 0.8393, 0.4896], ["O", 0.861, 0.6747, 0.5837], ["O", 0.6125, 0.7635, 0.5634], ["Zr", 0.281, 0.8033, 0.6137], ["Pr", 0.9803, 0.5825, 0.8311], ["O", 0.7106, 0.1208, 0.7826], ["Zr", 0.1138, 0.9272, 0.866], ["O", 0.6625, 0.1472, 0.5417], ["O", 0.0013, 0.2106, 0.7936], ["O", 0.4837, 0.5739, 0.7664], ["Pr", 0.5528, 0.7643, 0.3523], ["Pr", 0.3208, 0.8016, 0.4455], ["O", 0.4301, 0.7812, 0.8341], ["O", 0.8808, 0.1443, 0.696], ["Pr", 0.3394, 0.3582, 0.7479], ["O", 0.1327, 0.5775, 0.4699], ["O", 0.6143, 0.4111, 0.7199], ["Zr", 0.6745, 0.0098, 0.7069], ["O", 0.1598, 0.8938, 0.4784], ["O", 0.039, 0.4285, 0.3749], ["O", 0.4228, 0.0049, 0.3], ["O", 0.5468, 0.267, 0.3154], ["O", 0.7447, 0.4035, 0.6138], ["Pr", 0.9589, 0.796, 0.4123], ["O", 0.885, 0.2496, 0.4591], ["O", 0.9035, 0.3896, 0.7608], ["O", 0.3778, 0.513, 0.5557], ["Zr", 0.571, 0.4056, 0.6416], ["Zr", 0.8644, 0.2217, 0.8415], ["O", 0.5442, 0.3761, 0.5569], ["Pr", 0.7063, 0.6358, 0.7588], ["Zr", 0.4003, 0.3891, 0.5038], ["O", 0.2554, 0.0423, 0.7078], ["O", 0.4077, 0.3114, 0.4298], ["H", 0.3143, 0.3149, 0.2215], ["H", 0.8115, 0.2985, 0.235], ["H", 0.1186, 0.931, 0.241], ["H", 0.6938, 0.9923, 0.2501], ["H", 0.4477, 0.7322, 0.8612], ["H", 0.9655, 0.0426, 0.8958], ["H", 0.6882, 0.3146, 0.8789], ["H", 0.7685, 0.0301, 0.9232]]}, "structure_after_r2scan": {"lattice_angstrom": [[11.424, 0.0, 0.0], [-5.712, 9.894, 0.0], [0.0, 0.0, 24.923]], "sites_fractional": [["W", 0.1148, 0.6158, 0.0725], ["Se", 0.7815, 0.2824, 0.0053], ["Se", 0.783, 0.2833, 0.1386], ["W", 0.2822, 0.9497, 0.0727], ["Se", 0.9487, 0.6151, 0.0049], ["Se", 0.9486, 0.6166, 0.1394], ["W", 0.115, 0.1162, 0.0714], ["Se", 0.7826, 0.7833, 0.0046], ["Se", 0.7827, 0.7832, 0.1389], ["W", 0.282, 0.4499, 0.072], ["Se", 0.9491, 0.1167, 0.0044], ["Se", 0.9494, 0.1165, 0.139], ["W", 0.4477, 0.7822, 0.0729], ["Se", 0.1156, 0.4502, 0.0048], ["Se", 0.1155, 0.4493, 0.1393], ["W", 0.4489, 0.2831, 0.0721], ["Se", 0.1165, 0.9491, 0.005], ["Se", 0.1139, 0.9497, 0.1383], ["W", 0.6156, 0.6168, 0.072], ["Se", 0.2823, 0.283, 0.0046], ["Se", 0.2814, 0.2826, 0.1385], ["W", 0.7828, 0.9502, 0.0721], ["Se", 0.4486, 0.617, 0.0052], ["Se", 0.4488, 0.6156, 0.1394], ["W", 0.6145, 0.1163, 0.0728], ["Se", 0.2816, 0.783, 0.0054], ["Se", 0.2811, 0.7825, 0.14], ["W", 0.7826, 0.4501, 0.0723], ["Se", 0.4486, 0.1159, 0.0053], ["Se", 0.4479, 0.117, 0.1399], ["W", 0.9488, 0.7821, 0.0715], ["Se", 0.6159, 0.4498, 0.0051], ["Se", 0.6155, 0.4501, 0.1391], ["W", 0.9496, 0.283, 0.0719], ["Se", 0.6137, 0.9491, 0.0062], ["Se", 0.6159, 0.9496, 0.1395], ["Pr", 0.3503, 0.7146, 0.7406], ["Pr", 0.1827, 0.5136, 0.5437], ["O", 0.3625, 0.7431, 0.3454], ["O", 0.6694, 0.2194, 0.6914], ["O", 0.1252, 0.1459, 0.427], ["O", 0.4716, 0.5252, 0.3531], ["O", 0.2121, 0.486, 0.7534], ["O", 0.9689, 0.3992, 0.8828], ["O", 0.2032, 0.9431, 0.2625], ["Zr", 0.8597, 0.2829, 0.5928], ["O", 0.9909, 0.4136, 0.653], ["O", 0.148, 0.789, 0.7931], ["O", 0.9258, 0.449, 0.5384], ["Zr", 0.6211, 0.9529, 0.5645], ["O", 0.016, 0.9924, 0.5695], ["Zr", 0.9589, 0.4737, 0.4471], ["O", 0.6585, 0.6266, 0.6496], ["O", 0.9161, 0.7172, 0.7021], ["O", 0.7726, 0.075, 0.6162], ["Zr", 0.247, 0.7962, 0.306], ["Zr", 0.1046, 0.8669, 0.7285], ["O", 0.0843, 0.6133, 0.2827], ["Zr", 0.2862, 0.1214, 0.4456], ["O", 0.7425, 0.7274, 0.3927], ["O", 0.4228, 0.8669, 0.5378], ["O", 0.1279, 0.71, 0.5682], ["O", 0.3164, 0.6569, 0.6315], ["O", 0.7779, 0.9094, 0.7296], ["O", 0.7463, 0.0574, 0.8818], ["O", 0.725, 0.3764, 0.466], ["Zr", 0.9768, 0.0603, 0.7445], ["O", 0.1811, 0.8146, 0.3734], ["O", 0.0247, 0.7557, 0.8956], ["O", 0.6941, 0.2728, 0.8523], ["Pr", 0.9809, 0.1207, 0.4954], ["O", 0.6325, 0.5693, 0.4827], ["O", 0.1446, 0.2421, 0.7066], ["O", 0.0933, 0.061, 0.8953], ["Zr", 0.9468, 0.4532, 0.3228], ["O", 0.4577, 0.0944, 0.4625], ["O", 0.928, 0.6434, 0.478], ["O", 0.272, 0.2612, 0.2843], ["Zr", 0.6949, 0.1701, 0.4513], ["O", 0.499, 0.1842, 0.7749], ["O", 0.3028, 0.2125, 0.525], ["Zr", 0.4871, 0.6388, 0.6249], ["Pr", 0.2497, 0.3745, 0.3828], ["O", 0.7736, 0.5226, 0.8025], ["O", 0.4822, 0.0046, 0.6283], ["Zr", 0.36, 0.139, 0.2975], ["O", 0.7618, 0.2733, 0.3774], ["O", 0.0347, 0.9464, 0.7896], ["O", 0.4025, 0.4336, 0.6512], ["O", 0.4922, 0.9529, 0.7362], ["Pr", 0.6293, 0.4678, 0.3883], ["Zr", 0.6977, 0.3277, 0.767], ["O", 0.1937, 0.7781, 0.681], ["Zr", 0.6314, 0.1274, 0.3251], ["O", 0.528, 0.7598, 0.4385], ["Zr", 0.0538, 0.8455, 0.5372], ["Pr", 0.8265, 0.8522, 0.6292], ["Pr", 0.9732, 0.6052, 0.6394], ["O", 0.8924, 0.5499, 0.3762], ["O", 0.0242, 0.2797, 0.5677], ["O", 0.7276, 0.9922, 0.4911], ["O", 0.3288, 0.0006, 0.875], ["Zr", 0.6922, 0.7745, 0.4748], ["O", 0.6838, 0.9805, 0.2957], ["Zr", 0.4557, 0.0978, 0.7002], ["O", 0.2342, 0.9651, 0.5857], ["O", 0.8128, 0.2826, 0.2746], ["Zr", 0.7681, 0.5078, 0.5292], ["Zr", 0.0334, 0.35, 0.7238], ["Pr", 0.5175, 0.0212, 0.835], ["O", 0.2519, 0.4135, 0.4748], ["Pr", 0.1964, 0.1465, 0.6283], ["Pr", 0.4639, 0.1412, 0.5555], ["O", 0.5902, 0.8425, 0.6493], ["O", 0.5892, 0.0192, 0.3936], ["O", 0.2865, 0.1012, 0.3662], ["O", 0.0233, 0.9779, 0.6805], ["O", 0.4375, 0.2207, 0.6414], ["O", 0.9014, 0.8743, 0.4793], ["O", 0.8787, 0.6987, 0.5767], ["O", 0.6514, 0.7864, 0.5576], ["Zr", 0.3016, 0.8282, 0.6085], ["Pr", 0.9833, 0.5835, 0.8396], ["O", 0.7216, 0.1363, 0.7806], ["Zr", 0.1384, 0.9266, 0.8606], ["O", 0.6803, 0.1656, 0.5416], ["O", 0.0093, 0.2123, 0.7989], ["O", 0.4934, 0.619, 0.7417], ["Pr", 0.5701, 0.7582, 0.3491], ["Pr", 0.3562, 0.8327, 0.4378], ["O", 0.424, 0.7808, 0.8293], ["O", 0.8922, 0.1593, 0.7021], ["Pr", 0.3568, 0.3907, 0.7425], ["O", 0.1519, 0.602, 0.4641], ["O", 0.6002, 0.4231, 0.7234], ["Zr", 0.6909, 0.0309, 0.7008], ["O", 0.1682, 0.9201, 0.4701], ["O", 0.0564, 0.4259, 0.3738], ["O", 0.4328, 0.0022, 0.2967], ["O", 0.5537, 0.2664, 0.3181], ["O", 0.7592, 0.4251, 0.6108], ["Pr", 0.9747, 0.7894, 0.4066], ["O", 0.9005, 0.2698, 0.4629], ["O", 0.913, 0.392, 0.7717], ["O", 0.4095, 0.5534, 0.5543], ["Zr", 0.5855, 0.4189, 0.6421], ["Zr", 0.8722, 0.2365, 0.8408], ["O", 0.5597, 0.3935, 0.5568], ["Pr", 0.7153, 0.6611, 0.7506], ["Zr", 0.4223, 0.4185, 0.5049], ["O", 0.2635, 0.0512, 0.7106], ["O", 0.4214, 0.3322, 0.4311], ["H", 0.2747, 0.3078, 0.2518], ["H", 0.8125, 0.2815, 0.2357], ["H", 0.1186, 0.927, 0.2479], ["H", 0.7275, 0.9954, 0.2613], ["H", 0.4121, 0.7194, 0.8578], ["H", 0.0273, 0.0799, 0.8801], ["H", 0.6996, 0.3353, 0.8794], ["H", 0.752, 0.0255, 0.9169]]}, "definitions": "The barrier for holes is the channel's valence edge less the insulator's, and that for electrons is the insulator's conduction edge less the channel's. By our own rule, the glass's valence edge passes over one filled level for every 20 anions, which in oxides usually puts it 0.2 to 0.7 eV under the highest, and with nitrogen can put it further. Its conduction edge passes over up to as many empty levels that are spread over fewer than ten atoms.", "run_times": ["r²SCAN and HSE06 on the channel in our DFT code, 2 runs (3 to 12 atoms): 24 to 45 s each on 16 vCPUs (AMD EPYC, Intel Xeon).", "melt, quench and vibrations of the glass with PET-MAD, 6 runs (98 atoms): 1,494 to 2,670 s each on 4 vCPUs (AMD EPYC).", "r²SCAN relaxation of the glass in our DFT code, 6 runs (98 atoms): 124 to 771 s each on 16 vCPUs (AMD EPYC, Intel Xeon).", "levels of the glass in our DFT code, once with HSE06 and twice with dielectric-dependent PBE0, 6 runs (98 atoms): 216 to 422 s each on 16 vCPUs (AMD EPYC, Intel Xeon).", "melt and quench of the film with PET-MAD, 16 runs (124 atoms): 1,286 to 2,872 s each on 4 vCPUs (AMD EPYC, Intel Xeon).", "relaxation of the sheet on the film with PET-MAD and D3, 16 runs (160 atoms): 384 to 839 s each on 4 vCPUs (AMD EPYC).", "r²SCAN+rVV10 relaxation of the stack in our DFT code, 16 runs (160 atoms): 88 to 340 s each on 16 vCPUs (AMD EPYC, Intel Xeon)."]}